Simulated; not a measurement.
{"formula": "W2CoIr9", "space_group": "P4/mmm", "property": "orbital make-up of the electronic states", "method": {"name": "r²SCAN, with Löwdin's projections of the states", "program": "our DFT code", "known_error": "In our tests on 61 crystals, our DFT code and VASP agreed within 0.05 eV on a centre and 1 point on a share nine times in ten, but another choice of orbitals often changes a share by 10 to 60% of itself, and typically moves a centre by 0.1 eV, or by 0.3 for an early metal's d and 0.7 for a metal's p."}, "notes": ["Our DFT code projects the states on free atoms' orbitals, made orthogonal by Löwdin's method, and our own script averages over energy, so counts and shares are approximate.", "A shell's centre is the mean energy of the middle 80% of its filled states, over all its element's atoms, and its marks are the means around their 10% and 90% points. Its count includes its share of the bonds, so a formally empty shell has one too.", "Energies are from the Fermi level, and states are counted down to −12 eV, or −17 for W 5d. A shell may have gaps between its marks, so its centre is a mean and needn't be a level. Weight in a distant band can pull a mark far out, and the centre too.", "Densities of states are of both spins, and are converged to about 5%, except beside narrow peaks and in dips. Those at the Fermi level are averaged over about 0.1 eV, so beside a steep edge they take in its tail.", "The rest of the states lies in shells that aren't named, such as most elements' outer s, or in no orbital, as between the atoms. Most metals' empty p shells aren't projected on, so their neighbours' counts and shares take in part of that weight.", "These states are calculated without spin–orbit coupling, which would split Ir 5d and W 5d.", "The remaining notes are on the crystal's structure and ground state.", "r²SCAN puts the magnetic metals Cr, Fe and Co too low in energy beside many of their compounds, so one that has been made can seem unstable, most of all where that element is among its competing phases.", "r²SCAN can give a metal moments that are too large, or that the real one lacks, and can choose the wrong order."], "structure": {"cell": {"a": 3.853, "c": 11.514}, "sites": [["W", "2g", 0, 0, 0.3258], ["Co", "1a", 0, 0, 0], ["Ir", "1c", 0.5, 0.5, 0], ["Ir", "2e", 0, 0.5, 0.5], ["Ir", "2h", 0.5, 0.5, 0.3338], ["Ir", "4i", 0, 0.5, 0.1679]], "relaxed_in": "r²SCAN", "starting_structure": "a calculated one from the Alexandria database"}, "values": {"filled_shells": {"W 5d": {"electrons_per_atom": 4.8, "centre_eV": -4.1, "lower_mark_eV": -7.1, "upper_mark_eV": -1.2}, "Co 3d": {"electrons_per_atom": 7.6, "centre_eV": -2.72, "lower_mark_eV": -5.1, "upper_mark_eV": -0.6}, "Ir 5d": {"electrons_per_atom": 7.9, "centre_eV": -3.78, "lower_mark_eV": -6.6, "upper_mark_eV": -1.0}}, "states_at_the_fermi_level_per_eV_per_atom": 0.47, "mean_states_per_eV_per_atom_in_ranges_from_the_fermi_level": {"−1.5 to 0 eV": 0.88, "−0.3 to 0 eV": 0.68, "0 to 0.3 eV": 0.43, "0 to 1.5 eV": 0.78}, "shares_at_the_fermi_level_percent": {"Ir 5d": 66, "Co 3d": 16, "W 5d": 10, "the rest": 8}, "states_at_the_fermi_level_per_eV_per_atom_of_its_element": {"W 5d": 0.29, "Co 3d": 0.87, "Ir 5d": 0.41}}, "ground_state": {"method": "r²SCAN", "program": "our DFT code", "energy_above_hull_meV_per_atom": 12, "magnetic_order": "antiferromagnetic"}, "notes_on_the_results": {"notes": ["Within 1.5 eV of the Fermi level the density of states, per eV and atom and averaged over about 0.1 eV, is highest (1.30) at the lower end of that range. Within 1.5 eV of the Fermi level it is lowest (0.42) at +0.10 eV."]}, "run_times": {"this_property": ["Our DFT code, r²SCAN single point with density of states (24 atoms, 135 k-points, 918-point k-mesh for the density of states, spin-polarised): 7.8 min on 16 vCPUs (Intel Xeon)."]}}